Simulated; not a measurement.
{"material": "amorphous SiO₂/largely crystalline HfO₂ with an oxide layer of 50% Dy and 50% Ti", "family": "dipole layers between amorphous silica and largely crystalline hafnia", "design": {"dopant": "Dy", "codopant": "Ti", "share": 50}, "added_cations_1e14_per_cm2": {"Dy": 3.63, "Ti": 3.63}, "method": "Learned potentials made this structure. NEP89 quenched the two films, and PET-MAD relaxed them, and then, with every mass set to 25 u, melted the middle of the stack at 5000 K, held it at 3200 K for 4.5 ps, cooled it to 1400 K in 9 ps and then to 100 K, and relaxed it. r²SCAN in our DFT code at 500 eV (PAW, Γ point, dipole correction) then relaxed it for up to 12 steps, towards 0.12 eV/Å. Atoms tagged 0 stayed where the potentials put them, and those tagged 2 moved as one body. The undoped stacks' and crystalline oxides' values were calculated beforehand in our DFT code, with the same PAW files. A threshold shift is the vacuum step of a blank, which is the same stack with a layer of HfO₂, less this stack's. The learned potential is poor for open 4f shells, so it melted Y in place of Dy, and only the DFT relaxation tells the two apart. There Dy is trivalent, with its 4f electrons held in the core, so their levels are left out of the gap.", "check_against_measurements": "This method missed its check: for six elements, differences between mean shifts were 0.32 V off, where 0.25 was allowed and predicting no change gives 0.44. That supports a large change's direction, and not its size. The other quantities are unchecked. Measured with Dy alone, in other stacks: about −0.25 V from a 1 nm cap, of which an unknown share reached the interface (Van Elshocht et al., Journal of Vacuum Science and Technology B 27, 209, 2009). Measured with Ti alone, in other stacks: about +0.25 V for 1 nm of its oxide (Maeng et al., Applied Physics Letters 96, 082905, 2010).", "limits": "There is no silicon channel, gate metal or fixed charge, and the layer was put at the interface by hand. The potentials have no explicit long-range electrostatics. PET-MAD's energies favour large dipoles more than r²SCAN's do, so it probably exaggerates differences between layers. The slab's free faces can set its gap. The melt's height is fixed by an assumed volume for each oxide, which the added thickness mostly repeats.", "note": "This is one small glass. Its step scatters from glass to glass by 0.6 to 1.2 V, depending on the layer, so only the mean of many is a prediction. A state's shares are as our DFT code divides it among the atoms, and another division would give other shares.", "caution": "Some of these results are doubtful; see the notes after them.", "zero_of_the_shifts": "The blank only adds HfO₂ to HfO₂, which should shift nothing, yet its vacuum step lies 0.26 ± 0.05 V from that of the stack with no layer, for an unknown cause. So the zero of these shifts is unsure by about that much, and those from the blank were mostly more negative than the measured ones. This layer's mean shift is negative from the blank and positive from the stack with no layer, so the calculation doesn't show which way it moves a threshold.", "threshold_shift_of_all_cells_V": {"mean": -0.219, "standard_error": 0.068, "cells": 127, "mean_from_the_stack_with_no_layer": 0.053}, "r2SCAN": {"vacuum_step_hafnia_less_silica_eV": -1.978, "slab_gap_eV": 2.805, "highest_filled_state_shares": {"Si": 0.03, "O": 0.94, "Hf": 0.0, "Dy": 0.02, "Ti": 0.0}, "lowest_empty_state_shares": {"Si": 0.0, "O": 0.18, "Hf": 0.04, "Dy": 0.0, "Ti": 0.78}, "threshold_shift_V": 1.357, "largest_force_left_eV_per_angstrom": 0.179, "dopants": {"Dy": {"effective_coordination_number": 5.42, "oxygen_bond_angstrom": 2.271, "share_of_its_oxygens_on_Si": 0.48, "share_of_its_oxygens_on_Hf": 0.67}, "Ti": {"effective_coordination_number": 4.08, "oxygen_bond_angstrom": 1.86, "share_of_its_oxygens_on_Si": 0.24, "share_of_its_oxygens_on_Hf": 0.65}}, "Si_O_Si_bridges": 40, "oxygens_on_one_Si": 16, "O_O_bonds": 0}, "structure_from_the_learned_potentials": {"cell_angstrom": [10.5, 10.5, 29.0], "elements": "Si O O Si Si O O O O Si O O O Si O Si O Si O O O O Si O Si Si Si Si O O Si O O O Si Si Si Si O O O O Si O O O Si O O O O O O O O Si O O O O O O O O O Si O Si O Si O Si O O O Hf O O Hf O Hf Hf Hf O O Hf Hf O Hf O O O Hf O Hf O O O O O Hf Hf O O Hf O Hf O O O O O O Hf Hf O O Hf O O O O O Hf O Hf O O O Hf O Hf O O O Hf Hf O O Hf O O O O Dy O O Ti Dy O O O O O O Ti O O Dy Dy Ti O O O O Ti", "tags": "0111101011101010110111000111001100110100100001010011111111011110001000012122112121212112222112111121222122111121111221221211222222122112121121211111111111111111111111", "positions_angstrom": [[6.169, 8.598, 8.393], [9.903, 0.167, 12.52], [9.486, 3.197, 9.499], [8.757, 0.61, 11.477], [10.008, 5.05, 13.205], [3.147, 6.063, 6.634], [3.984, 7.423, 11.702], [7.966, 6.501, 5.891], [5.57, 7.878, 9.711], [7.847, 8.399, 11.969], [3.603, 1.505, 15.417], [3.481, 0.656, 8.054], [8.454, 2.235, 11.735], [1.668, 5.991, 7.324], [7.584, 10.006, 11.664], [1.436, 3.488, 6.025], [3.05, 9.771, 12.605], [10.421, 10.451, 14.056], [7.749, 8.847, 8.585], [1.732, 6.927, 16.054], [5.205, 1.38, 10.012], [2.742, 9.022, 9.893], [9.06, 3.06, 6.371], [9.16, 4.525, 7.015], [2.323, 1.757, 8.242], [9.525, 3.322, 11.106], [8.48, 7.382, 14.769], [1.464, 7.99, 9.691], [2.502, 4.258, 5.012], [5.231, 5.897, 5.234], [9.047, 8.053, 9.168], [1.415, 7.741, 11.332], [0.892, 1.212, 8.763], [1.892, 6.64, 8.804], [5.388, 6.92, 11.041], [4.502, 0.907, 16.624], [6.396, 6.218, 6.378], [2.869, 8.58, 11.524], [6.425, 4.864, 7.315], [9.197, 1.808, 7.404], [8.96, 5.881, 14.142], [5.918, 7.503, 7.234], [6.14, 3.351, 6.738], [2.119, 2.193, 6.689], [5.834, 2.175, 7.808], [2.62, 2.979, 9.336], [3.899, 4.96, 5.662], [6.529, 7.501, 12.07], [10.445, 3.09, 5.43], [4.702, 3.563, 5.989], [1.053, 5.489, 13.211], [0.571, 2.863, 11.362], [9.357, 4.812, 11.715], [9.869, 3.572, 13.898], [5.481, 5.32, 10.875], [2.093, 2.95, 10.888], [4.747, 2.543, 13.254], [9.207, 0.626, 9.908], [7.493, 2.953, 5.856], [2.11, 3.132, 13.848], [8.769, 7.811, 10.756], [0.085, 8.643, 9.113], [5.882, 8.628, 20.288], [9.209, 6.753, 8.222], [0.376, 6.528, 6.404], [5.028, 0.92, 8.472], [3.587, 5.219, 14.06], [9.854, 1.72, 8.887], [5.696, 10.062, 7.972], [9.309, 6.097, 6.774], [1.32, 4.409, 7.385], [2.403, 4.559, 13.182], [7.334, 10.019, 22.17], [3.76, 0.681, 18.049], [2.08, 2.284, 23.936], [5.584, 3.655, 22.46], [4.624, 4.721, 16.578], [5.386, 10.124, 16.136], [3.836, 6.239, 23.563], [8.863, 8.691, 20.341], [2.084, 3.654, 22.463], [5.767, 8.168, 16.784], [9.083, 8.906, 22.463], [7.795, 1.317, 18.281], [5.586, 5.094, 23.987], [7.489, 10.111, 19.568], [0.011, 7.446, 19.778], [7.332, 7.494, 21.979], [0.336, 6.24, 23.563], [0.331, 7.492, 21.979], [9.083, 7.535, 23.936], [7.286, 9.275, 17.813], [2.019, 4.291, 18.512], [5.585, 10.344, 23.986], [2.273, 9.65, 18.441], [5.466, 3.373, 20.32], [8.674, 6.37, 19.479], [6.048, 6.762, 18.26], [2.081, 7.534, 23.938], [9.16, 3.452, 20.274], [2.083, 8.904, 22.464], [7.335, 6.24, 23.562], [3.828, 7.492, 21.98], [0.474, 8.972, 14.362], [0.334, 0.991, 23.561], [0.334, 10.018, 22.173], [0.249, 1.858, 19.977], [3.8, 3.233, 18.491], [2.01, 3.268, 20.362], [9.076, 3.56, 16.352], [0.33, 2.242, 21.977], [2.925, 1.745, 11.504], [6.651, 4.693, 14.835], [7.331, 2.498, 19.828], [5.269, 4.737, 18.575], [9.084, 10.344, 23.986], [3.827, 2.242, 21.977], [3.046, 1.138, 13.41], [0.335, 4.77, 22.174], [2.084, 10.343, 23.987], [7.138, 2.245, 14.707], [5.581, 2.285, 23.932], [2.147, 8.31, 20.235], [4.064, 7.408, 19.855], [2.086, 5.092, 23.988], [3.834, 0.991, 23.561], [9.081, 2.285, 23.932], [3.834, 4.769, 22.173], [5.581, 7.535, 23.935], [9.084, 3.656, 22.461], [5.857, 0.891, 19.979], [7.334, 0.992, 23.559], [3.833, 10.018, 22.173], [9.037, 0.841, 20.273], [1.745, 9.884, 16.59], [5.583, 8.906, 22.462], [3.952, 1.83, 19.86], [7.329, 2.244, 21.976], [5.646, 5.971, 20.455], [5.265, 3.307, 15.077], [9.085, 5.094, 23.986], [0.457, 8.549, 18.237], [7.335, 4.771, 22.171], [3.419, 5.779, 18.937], [9.274, 4.585, 18.288], [0.62, 5.679, 19.029], [9.462, 7.64, 16.016], [0.712, 8.369, 16.09], [0.707, 2.666, 15.587], [1.905, 4.32, 16.51], [7.153, 4.047, 18.504], [8.561, 8.319, 13.429], [7.006, 7.574, 15.374], [2.805, 4.285, 11.585], [5.633, 2.089, 16.733], [3.267, 5.881, 15.787], [0.44, 2.856, 18.22], [1.209, 0.94, 14.173], [4.999, 3.168, 11.166], [7.522, 0.664, 16.294], [8.157, 3.729, 14.826], [4.28, 7.299, 15.824], [9.46, 0.559, 15.23], [3.972, 8.576, 18.262], [1.944, 0.685, 19.801], [7.04, 7.036, 20.015]]}, "structure_after_r2SCAN": {"cell_angstrom": [10.5, 10.5, 29.0], "elements": "Si O O Si Si O O O O Si O O O Si O Si O Si O O O O Si O Si Si Si Si O O Si O O O Si Si Si Si O O O O Si O O O Si O O O O O O O O Si O O O O O O O O O Si O Si O Si O Si O O O Hf O O Hf O Hf Hf Hf O O Hf Hf O Hf O O O Hf O Hf O O O O O Hf Hf O O Hf O Hf O O O O O O Hf Hf O O Hf O O O O O Hf O Hf O O O Hf O Hf O O O Hf Hf O O Hf O O O O Dy O O Ti Dy O O O O O O Ti O O Dy Dy Ti O O O O Ti", "tags": "0111101011101010110111000111001100110100100001010011111111011110001000012122112121212112222112111121222122111121111221221211222222122112121121211111111111111111111111", "positions_angstrom": [[6.169, 8.598, 8.393], [10.218, -0.118, 12.312], [9.455, 3.138, 9.616], [8.956, 0.451, 11.477], [10.254, 4.841, 13.349], [3.147, 6.063, 6.634], [3.97, 7.078, 11.548], [7.966, 6.501, 5.891], [5.604, 7.864, 9.712], [7.854, 8.325, 11.971], [4.137, 0.868, 15.256], [3.481, 0.656, 8.054], [8.74, 2.052, 11.961], [1.668, 5.991, 7.324], [7.712, 9.954, 11.73], [1.436, 3.488, 6.025], [3.373, 9.455, 12.544], [10.772, 10.119, 13.832], [7.749, 8.847, 8.585], [1.761, 6.332, 15.733], [5.254, 1.37, 10.012], [2.792, 8.917, 9.875], [9.06, 3.06, 6.371], [9.16, 4.525, 7.015], [2.323, 1.757, 8.242], [9.683, 3.222, 11.214], [8.672, 7.222, 14.721], [1.454, 7.966, 9.694], [2.502, 4.258, 5.012], [5.231, 5.897, 5.234], [9.038, 8.041, 9.168], [1.438, 7.663, 11.323], [0.892, 1.212, 8.763], [1.892, 6.64, 8.804], [5.472, 6.828, 10.98], [4.905, 0.214, 16.551], [6.396, 6.218, 6.378], [2.968, 8.346, 11.451], [6.425, 4.864, 7.315], [9.197, 1.808, 7.404], [9.527, 5.907, 14.293], [5.918, 7.503, 7.234], [6.14, 3.351, 6.738], [2.119, 2.193, 6.689], [5.834, 2.175, 7.808], [2.697, 2.934, 9.313], [3.899, 4.96, 5.662], [6.481, 7.516, 12.083], [10.445, 3.09, 5.43], [4.702, 3.563, 5.989], [1.308, 5.157, 13.068], [0.749, 2.853, 11.33], [9.419, 4.636, 11.938], [10.25, 3.341, 13.994], [5.752, 5.256, 10.784], [2.274, 2.738, 10.869], [5.038, 2.22, 13.131], [9.21, 0.595, 9.885], [7.493, 2.953, 5.856], [2.451, 2.817, 13.854], [8.736, 7.727, 10.74], [0.073, 8.643, 9.155], [6.208, 7.719, 20.238], [9.209, 6.753, 8.222], [0.376, 6.528, 6.404], [5.028, 0.92, 8.472], [3.772, 5.035, 13.992], [9.854, 1.72, 8.887], [5.696, 10.062, 7.972], [9.309, 6.097, 6.774], [1.32, 4.409, 7.385], [2.65, 4.254, 13.154], [7.65, 9.06, 22.071], [4.024, -0.084, 17.889], [2.397, 1.325, 23.837], [5.901, 2.696, 22.361], [5.018, 3.965, 16.369], [5.763, 9.398, 16.114], [4.152, 5.28, 23.464], [9.184, 7.782, 20.265], [2.4, 2.695, 22.364], [6.009, 7.437, 16.778], [9.4, 7.946, 22.364], [8.156, 0.428, 18.196], [5.903, 4.134, 23.888], [7.802, 9.232, 19.554], [0.332, 6.619, 19.655], [7.649, 6.534, 21.88], [0.652, 5.281, 23.464], [0.648, 6.533, 21.88], [9.4, 6.576, 23.837], [7.549, 8.386, 17.838], [2.327, 3.489, 18.505], [5.902, 9.385, 23.887], [2.575, 8.832, 18.349], [5.758, 2.467, 20.208], [8.979, 5.542, 19.252], [6.296, 5.938, 18.166], [2.397, 6.575, 23.839], [9.474, 2.536, 20.158], [2.4, 7.945, 22.365], [7.652, 5.281, 23.463], [4.145, 6.533, 21.881], [0.733, 8.606, 14.137], [0.65, 0.032, 23.462], [0.65, 9.059, 22.074], [0.552, 0.99, 19.858], [4.076, 2.437, 18.383], [2.332, 2.373, 20.279], [9.35, 2.653, 16.247], [0.646, 1.283, 21.878], [2.881, 1.388, 11.414], [7.295, 3.704, 14.567], [7.615, 1.624, 19.7], [5.574, 3.882, 18.354], [9.4, 9.384, 23.887], [4.144, 1.283, 21.878], [3.402, 0.816, 13.236], [0.652, 3.81, 22.074], [2.401, 9.384, 23.888], [7.298, 1.186, 14.67], [5.898, 1.326, 23.833], [2.441, 7.437, 20.142], [4.391, 6.55, 19.768], [2.403, 4.133, 23.889], [4.151, 0.032, 23.462], [9.398, 1.326, 23.833], [4.151, 3.81, 22.074], [5.898, 6.576, 23.836], [9.401, 2.697, 22.362], [6.158, 0.004, 19.87], [7.651, 0.033, 23.46], [4.15, 9.059, 22.074], [9.401, -0.086, 20.185], [1.986, 9.24, 16.493], [5.9, 7.947, 22.363], [4.27, 0.99, 19.728], [7.646, 1.285, 21.877], [5.964, 5.06, 20.316], [5.702, 2.525, 15.044], [9.402, 4.135, 23.887], [0.799, 7.716, 18.111], [7.651, 3.812, 22.072], [3.74, 4.976, 18.783], [9.579, 3.683, 18.183], [0.908, 4.83, 19.024], [9.462, 8.044, 15.898], [0.916, 7.918, 15.855], [1.028, 2.151, 15.514], [2.206, 3.772, 16.52], [7.471, 3.225, 18.449], [8.561, 8.197, 13.428], [7.224, 6.907, 15.318], [3.147, 3.958, 11.594], [6.001, 1.383, 16.826], [3.351, 5.28, 15.756], [0.792, 2.052, 18.1], [1.598, 0.532, 14.057], [5.308, 3.158, 11.159], [7.996, -0.316, 16.214], [8.581, 2.512, 14.611], [4.368, 6.64, 16.068], [9.808, 0.367, 14.936], [4.322, 7.875, 18.313], [2.242, -0.186, 19.697], [7.35, 6.127, 19.883]]}, "notes_on_the_results": {"known_limit": "Where our DFT code holds a lanthanide's 4f shell in the core, it uses pslibrary's PAW files with an added f projector. That projector was set by agreement with VASP, so a repeat in VASP isn't wholly independent. "}, "run_times": ["melt and quench of 2 cells with the learned potential PET-MAD, 64 runs (166 atoms): 2,446 to 5,198 s each on 4 vCPUs (AMD EPYC, Intel Xeon).", "r²SCAN relaxation in our DFT code, 127 runs (166 atoms): 114 to 1,018 s each on 16 vCPUs (AMD EPYC, Intel Xeon).", "HSE06 single point in our DFT code, 4 runs (166 atoms): 541 to 1,932 s each on 16 vCPUs (AMD EPYC, Intel Xeon)."]}